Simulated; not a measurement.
{"formula": "MnAsO4", "space_group": "Cmmm", "property": "orbital make-up of the electronic states", "method": {"name": "r²SCAN+U (U = 1.7 eV on Mn), with Löwdin's projections of the states", "program": "our DFT code", "known_error": "In our tests on eleven compounds of Cr to Ni, VASP's U, which acts on other orbitals than our DFT code's, gave the d states 1 to 9 points more of the valence edge, in one made the lowest empty state another band's, and moved the d states' centre up by up to 0.4 eV and the anion's p down by up to 0.6 in the five where those were compared, while another choice of orbitals often changes a share by 10 to 60% of itself."}, "notes": ["Our DFT code projects the states on free atoms' orbitals, made orthogonal by Löwdin's method, and our own script averages over energy, so counts and shares are approximate.", "A shell's centre is the mean energy of the middle 80% of its filled states, over all its element's atoms, and its marks are the means around their 10% and 90% points. Its count includes its share of the bonds, so a formally empty shell has one too.", "What a shell has below the lowest energy that is counted, as in the 2s bands of N, O and F, is left out, so its count can be short.", "Energies are from the valence-band top, and states are counted down to −12 eV, or −17 for As 4s. A shell may have gaps between its marks, so its centre is a mean and needn't be a level. Weight in a distant band can pull a mark far out, and the centre too.", "The U lowers the filled states of the shell that it acts on and raises the empty ones, so these figures depend on its size.", "The shares of the highest filled and the lowest empty state are means over any states that are degenerate with them. Those within 0.3 eV can differ, since a flatter band nearby can outweigh that state.", "The rest of the states lies in shells that aren't named, such as most elements' outer s, or in no orbital, as between the atoms. Most metals' empty p shells aren't projected on, so their neighbours' counts and shares take in part of that weight.", "The remaining notes are on the crystal's structure and ground state.", "In our tests on oxides, the gap in r²SCAN with a U missed measured ones by 0.5 eV on average, and was about as often too wide as too narrow.", "r²SCAN+U can choose the wrong magnetic order, or give one to a crystal that really has none."], "caution": "The crystal's structure or ground state is in some doubt; see the notes after the results.", "values": {"filled_shells": {"Mn 3d": {"electrons_per_atom": 4.9, "centre_eV": -3.31, "lower_mark_eV": -5.8, "upper_mark_eV": -0.6}, "As 4s": {"electrons_per_atom": 0.7, "centre_eV": -10.4, "lower_mark_eV": -11.6, "upper_mark_eV": -7.8}, "As 4p": {"electrons_per_atom": 1.2, "centre_eV": -6.24, "lower_mark_eV": -7.6, "upper_mark_eV": -3.9}, "O 2p": {"electrons_per_atom": 5.0, "centre_eV": -3.47, "lower_mark_eV": -7.2, "upper_mark_eV": -1.0}}, "shares_within_0.3_eV_of_the_valence_band_top_percent": {"O 2p": 51, "Mn 3d": 43, "As 4p": 1, "the rest": 5}, "shares_within_0.3_eV_of_the_conduction_band_bottom_percent": {"Mn 3d": 54, "O 2p": 34, "As 4s": 3, "As 4p": 1, "the rest": 8}, "shares_of_the_highest_filled_state_percent": {"O 2p": 51, "Mn 3d": 44, "the rest": 4}, "shares_of_the_lowest_empty_state_percent": {"Mn 3d": 54, "O 2p": 35, "As 4s": 2, "As 4p": 1, "the rest": 8}}, "structure": {"cell": {"a": 6.214, "b": 6.95, "c": 2.809}, "sites": [["Mn", "2a", 0, 0, 0], ["As", "2c", 0.5, 0, 0.5], ["O", "4h", 0.204, 0, 0.5], ["O", "4i", 0, 0.327, 0]], "relaxed_in": "r²SCAN+U (U = 1.7 eV on Mn)", "starting_structure": "a calculated one from the Open Quantum Materials Database"}, "ground_state": {"method": "r²SCAN+U", "program": "our DFT code", "energy_above_hull_meV_per_atom": 23, "magnetic_order": "antiferromagnetic"}, "notes_on_the_results": {"notes": ["The remaining notes are on the crystal's structure and ground state.", "The crystal lies 23 meV per atom above another structure of this formula, a measured one (COD 4344916) in space group P2_1/c.", "The electrons with a U may settle in several states, and this is the lowest that a search found in this cell."]}, "run_times": {"this_property": ["Our DFT code, r²SCAN+U single point with density of states (12 atoms, 150 k-points, 12×12×12 k-mesh for the density of states, spin-polarised): 26 s on 16 vCPUs (AMD EPYC)."]}}